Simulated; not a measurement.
{"formula": "Mn4Pd5Cu", "space_group": "Pmmm", "property": "magnetocrystalline anisotropy and orbital moments", "method": {"name": "r²SCAN with spin–orbit coupling, in the projected form, by second variation, summed by tetrahedra", "program": "dft", "known_error": "On 20 ferromagnetic metals in our tests, given their measured structures and orders, it had the measured easy direction for 16 and the anisotropy constant within a factor of two for 10, but another order can reverse its sign. r²SCAN has no unique form for spins that can tilt. On 60 random magnets with small cells, in the DFT code but with smearing, older PAW data and coarser k-meshes, the spin–orbit part in its multicollinear form, which we trust less, differed from the projected form's by a median of 21%, and had the other sign for 6. In the projected form, second variation came within 10% of self-consistent runs for 56 of the 58 of those that had both."}, "notes": ["The remaining notes are on the crystal's structure and ground state.", "r²SCAN can give a metal moments that are too large, or that the real one lacks, and can choose the wrong order.", "r²SCAN's large moments on Mn made several metals' volumes over 5% too large in our tests."], "caution": "The crystal's structure or ground state is in some doubt; see the notes after the results.", "structure": {"cell": {"a": 2.848, "b": 3.577, "c": 14.172}, "sites": [["Mn", "2q", 0, 0, 0.102], ["Mn", "2q", 0, 0, 0.307], ["Pd", "1f", 0.5, 0.5, 0], ["Pd", "2t", 0.5, 0.5, 0.2019], ["Pd", "2t", 0.5, 0.5, 0.403], ["Cu", "1c", 0, 0, 0.5]], "relaxed_in": "r²SCAN", "starting_structure": "a calculated one from the Alexandria database"}, "values": {"anisotropy_constant_MJ_per_m3": 0.54, "anisotropy_energy_meV_per_magnetic_atom": 0.12, "easy_axis": "c", "hard_axis": "b", "direction_is_clear_of_the_k_point_error": true, "orbital_moments_μB": {"spins along c": {"Mn1": 0.01, "Mn2": 0.012, "Cu": 0.004}, "spins along a": {"Mn1": 0.01, "Mn2": 0.013, "Cu": 0.005}}}, "ground_state": {"method": "r²SCAN", "program": "dft", "energy_above_hull_meV_per_atom": 0, "magnetic_order": "antiferromagnetic"}, "notes_on_the_results": {"notes": ["In the calculated order, spins are opposed in all of the Mn1–Mn1 pairs at 2.85 Å and in all of the Mn2–Mn2 pairs at 2.85 Å. An element's sites are numbered as they come in the structure. The real crystal's pattern can be another.", "Spin–orbit coupling is added to the collinear state by second variation. In r²SCAN the spin moments within atomic spheres are Mn1 ±4.12, Mn2 ±4.09, Cu ±0.06 μB.", "The easiest direction is c. Spins along a cost 0.122 meV per magnetic atom more, and along b, the hardest, 0.227. The barrier between the first two is K = 0.54 MJ/m³.", "In meV per magnetic atom, the energy along a less that along c is made of +0.083 from spin–orbit coupling in second variation with smearing, +0.002 from removing the smearing and +0.037 from the dipolar fields between the atoms (without a sample's shape). Half the change in each element's spin–orbit energy is Mn −0.003, Pd +0.084, Cu −0.001. That splits what two elements cause together equally between them, and would add up to the first part if second order were exact.", "Orbital moments are means over a site's atoms, projected on orthogonalised (Löwdin) atomic orbitals, in second variation, and positive where parallel to the atom's spin.", "The dipolar part is summed over the spin density of the run without spin–orbit coupling. It leaves out each atom's field on itself, taking an atom to be all the points that lie nearest to it. With touching spheres as the atoms, it would be +0.038 meV per magnetic atom, in place of +0.037.", "In its projected form, r²SCAN sees the spin density only along the direction that is being tested, so a tilt of the spins away from that direction has no exchange field.", "The finest k-mesh has 1,120 points. The directions' energies are summed on it by tetrahedra, which have no smearing but converge more slowly with the k-mesh. The density, the spin and orbital moments and the elements' shares have a Gaussian smearing of 0.1 eV. The PAW data and the cutoff, of 528 eV, are the defaults of the DFT code.", "The anisotropy is for 0 K, and includes the dipolar energy. We haven't tested the orbital moments against measurements. The anisotropy belongs to the distorted crystal, and can be quite different in space group P4/mmm, with which the relaxation began.", "The remaining notes are on the crystal's structure and ground state.", "The crystal's relaxation began in space group P4/mmm with 10 atoms in the primitive cell, and didn't keep that symmetry.", "Against the structure on which the magnetic orders were first compared, the lowest one's relaxation strains the crystal by up to 12.7%."]}, "run_times": {"this_property": ["r²SCAN single point (20 atoms, 140 k-points, spin-polarised): 4.1 min on 8 vCPUs (Intel Xeon).", "NumPy and SciPy, dipolar sum over the spin density: 20 s on 8 vCPUs (Intel Xeon).", "r²SCAN single point with force-theorem magnetic anisotropy, continued from the converged state, 2 runs (20 atoms, 140 k-points, spin-polarised): 6.8 min and 33 min (1,120-point k-mesh for the non-self-consistent bands) on 8 vCPUs (Intel Xeon).", "Together these used 5.9 vCPU-hours."]}}